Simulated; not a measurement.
{"formula": "NbIrPd", "space_group": "Cmcm", "property": "relaxed structure and formation energy", "method": {"name": "r²SCAN", "program": "dft", "known_error": "On alloys and other crystals with few anions or none in our tests, it missed measured formation enthalpies by 0.05 eV per atom and volumes by 1.5% on average. Its competing phases and elements may have used any of our builds. Put on one zero, their energies agreed within 0.13 meV per atom in nine of ten, but about one magnetic run in fifty ended in another state."}, "notes": ["DFT took every step of the relaxation. No distortion of lower symmetry was looked for, except any that an order of spins or orbitals brings, so the crystal may be unstable against one.", "The values with spin–orbit coupling rest on a further run, with no atom moved. All the others leave it out.", "The hull is built from a list of measured and predicted phases of these elements, in the same method. Most of those were relaxed by a learned potential and then loosely by DFT, which in a few left the potential's cell as it was.", "In our tests the cohesive energies of 22 transition metals missed by 0.4 eV per atom on average, and a compound carries its elements' errors in proportion.", "The states at the Fermi level are averaged over about 0.1 eV.", "The formation energy is relative to bcc Nb, fcc Ir and fcc Pd (ferromagnetic in r²SCAN, unlike the real metal; the moments lower that metal by about 10 meV per Pd atom).", "Our list of phases has no other structure of this formula, so none was compared."], "caution": "Some of these results are doubtful; see the notes after them.", "values": {"formation_energy_eV_per_atom": -0.474, "energy_above_hull_meV_per_atom": 72, "cohesive_energy_eV_per_atom": 6.36, "band_gap_eV": 0.0, "states_at_fermi_level_per_eV_per_atom": 0.38, "unenhanced_sommerfeld_coefficient_mJ_per_K2_per_mol_of_atoms": 0.89, "density_g_per_cm3": 13.89, "volume_Å3_per_atom": 15.6, "magnetic_order": "none", "formation_energy_with_spin_orbit_eV_per_atom": -0.471, "band_gap_with_spin_orbit_eV": 0.0, "states_at_fermi_level_with_spin_orbit_per_eV_per_atom": 0.38, "dimensions_of_bonding": 3, "is_polar": false, "nearest_neighbours_Å": {"Pd–Pd": 2.71, "Nb–Ir": 2.72}, "neighbours": {"Nb": "6 Ir (4 at 2.72 and 2 at 2.80 Å), 4 Pd (2 at 2.74 and 2 at 2.80 Å) and 2 Nb at 3.20 Å", "Ir": "6 Nb (4 at 2.72 and 2 at 2.80 Å), 2 Ir at 2.76 Å and 4 Pd (2 at 2.84 and 2 at 3.14 Å)", "Pd": "4 Pd at 2.71 Å, 4 Nb (2 at 2.74 and 2 at 2.80 Å) and 4 Ir (2 at 2.84 and 2 at 3.14 Å)"}, "lowest_mixture_of_other_formulas": [{"formula": "NbPd3", "space_group": "Pmmn", "share_of_atoms": 0.444, "formation_energy_eV_per_atom": -0.442, "structure_is_from": "the Materials Project"}, {"formula": "NbIr", "space_group": "Cmcm", "share_of_atoms": 0.333, "formation_energy_eV_per_atom": -0.59}, {"formula": "NbIr3", "space_group": "P6_3/mmc", "share_of_atoms": 0.222, "formation_energy_eV_per_atom": -0.687, "structure_is_by_analogy": true}], "energy_above_that_mixture_meV_per_atom": 72, "lower_form_from_a_second_start": {"space_group": "Cmcm", "cell": {"a": 2.931, "b": 14.305, "c": 4.44}, "sites": [["Nb", "4c", 0, 0.1036, 0.25], ["Ir", "4c", 0, 0.44, 0.25], ["Pd", "4c", 0, 0.7712, 0.25]]}}, "structure": {"cell": {"a": 3.547, "b": 12.941, "c": 4.079}, "sites": [["Nb", "4c", 0, 0.095, 0.25], ["Ir", "4c", 0, 0.428, 0.25], ["Pd", "4c", 0, 0.7562, 0.25]], "relaxed_in": "r²SCAN", "before_relaxation": {"source": "a calculated one from the Alexandria database", "space_group": "Cmcm", "cell": {"a": 3.634, "b": 12.907, "c": 4.081}, "sites": [["Nb", "4c", 0, 0.094, 0.25], ["Ir", "4c", 0, 0.4269, 0.25], ["Pd", "4c", 0, 0.7553, 0.25]]}}, "notes_on_the_results": {"notes": ["Started from a learned potential's guess instead, DFT relaxes the crystal into another form, with space group Cmcm and 15.51 Å³ per atom, which is 41 meV per atom lower, and which the energy above the hull doesn't count.", "Neighbours in that form: Nb has 6 Ir (4 at 2.73 and 2 at 2.76 Å), 4 Pd (2 at 2.81 and 2 at 2.85 Å) and 2 Nb at 2.93 Å [anticuboctahedron]. Ir has 6 Nb (4 at 2.73 and 2 at 2.76 Å), 4 Ir (2 at 2.81 and 2 at 2.93 Å) and 2 Pd at 2.83 Å [anticuboctahedron]. Pd has 6 Pd (4 at 2.73 and 2 at 2.93 Å), 4 Nb (2 at 2.81 and 2 at 2.85 Å) and 2 Ir at 2.83 Å [anticuboctahedron].", "The other values and the later notes are of the crystal, and not of that form.", "The NbIr₃ in the mixture lies 9 meV per atom below a measured form, which is in space group Pm-3m (COD 1538111).", "No lower state came from starting with parallel or opposed spins."]}, "run_times": {"relaxation_and_ground_state": ["The learned potential PET-MAD, first guess at the structure, which DFT may not use (6 atoms): 14 s on 4 vCPUs (AMD EPYC).", "r²SCAN single point, 19 runs: from 9 s (6 atoms, 360 k-points, light settings) to 70 s (12 atoms, 200 k-points, spin-polarised, light settings) on 4 vCPUs (Intel Xeon), summing to 7.5 min.", "r²SCAN single point, 6 runs (12 atoms, spin-polarised, light settings): from 14 s (200 k-points) to 30 s (192 k-points) on 16 vCPUs (Intel Xeon), summing to 2.2 min.", "r²SCAN relaxation, 3 runs (6 atoms): from 14 s (200 k-points, 5 steps) to 42 s (400 k-points, 7 steps) on 4 vCPUs (Intel Xeon), summing to 86 s.", "r²SCAN relaxation (6 atoms, 900 k-points, 6 steps): 25 s on 16 vCPUs (Intel Xeon).", "r²SCAN single point with band energies (6 atoms, 450 k-points, bands at 375 k-points): 15 s on 16 vCPUs (Intel Xeon).", "r²SCAN single point with density of states (6 atoms, 288 k-points, 2,304-point k-mesh for the density of states): 18 s on 4 vCPUs (Intel Xeon).", "r²SCAN+SOC single point with density of states (6 atoms, 288 k-points, 2,304-point k-mesh for the density of states): 21 s on 16 vCPUs (Intel Xeon).", "Together these used 90 vCPU-minutes."]}}